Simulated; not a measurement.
{"formula": "Tl3Zn2PdF9", "space_group": "P-3m1", "property": "Bader charges", "method": {"name": "r²SCAN, with Bader's analysis of the density", "program": "our DFT code", "known_error": "In our tests on over 100 crystals, our DFT code's and VASP's mean charges of an element differed by 0.01 e in the median, and by about 0.3 e at most, in perchlorates, where our DFT code's match a calculation with all the electrons."}, "notes": ["A Bader charge is not an oxidation state: in a salt it's usually smaller, and in an alloy it also counts how the atoms share the space.", "Our own script averages the atoms' charges, and gives any maximum of the density on a bond between two like atoms of a non-metal or metalloid to those atoms.", "The values leave out spin–orbit coupling.", "The remaining notes are on the crystal's structure and ground state.", "r²SCAN can choose the wrong magnetic order, or give one to a crystal that really has none."], "caution": "The crystal's structure or ground state is in some doubt; see the notes after the results.", "structure": {"cell": {"a": 5.908, "c": 7.256}, "sites": [["Tl", "1a", 0, 0, 0], ["Tl", "2d", "1/3", "2/3", 0.337], ["Zn", "2d", "1/3", "2/3", 0.8432], ["Pd", "1b", 0, 0, 0.5], ["F", "3e", 0.5, 0, 0], ["F", "6i", 0.1731, 0.8269, 0.6769]], "relaxed_in": "r²SCAN", "starting_structure": "a calculated one from the Alexandria database"}, "values": {"mean_charges_e": {"Tl": 0.89, "Zn": 1.52, "Pd": 1.29, "F": -0.78}, "mean_basin_volumes_Å3": {"Tl": 24.8, "Zn": 8.4, "Pd": 14.0, "F": 12.7}}, "ground_state": {"method": "r²SCAN", "program": "our DFT code", "energy_above_hull_meV_per_atom": 6, "magnetic_order": "antiferromagnetic"}, "notes_on_the_results": {"notes": ["The remaining notes are on the crystal's structure and ground state.", "A non-collinear magnetic order, of which none was calculated, is likely to be lower.", "Without a U, the gap in r²SCAN of a compound with moments on an open d shell can be several times too narrow."]}, "run_times": {"this_property": ["Our DFT code, r²SCAN single point with Bader charges (30 atoms, 144 k-points, spin-polarised): 64 s on 16 vCPUs (Intel Xeon)."]}}